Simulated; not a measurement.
{"material": "amorphous SiO₂/largely crystalline HfO₂ with an oxide layer of 50% Po and 50% Ti", "family": "dipole layers between amorphous silica and largely crystalline hafnia", "design": {"dopant": "Po", "codopant": "Ti", "share": 50}, "added_cations_1e14_per_cm2": {"Po": 3.63, "Ti": 3.63}, "method": "Learned potentials made this structure. NEP89 quenched the two films, and PET-MAD relaxed them, and then, with every mass set to 25 u, melted the middle of the stack at 5000 K, held it at 3200 K for 4.5 ps, cooled it to 1400 K in 9 ps and then to 100 K, and relaxed it. r²SCAN at 500 eV (PAW, Γ point, dipole correction) then relaxed it for up to 12 steps, towards 0.12 eV/Å. Atoms tagged 0 stayed where the potentials put them, and those tagged 2 moved as one body. The undoped stacks' and crystalline oxides' values were calculated beforehand in the DFT code, with the same PAW files. A threshold shift is the vacuum step of a blank, which is the same stack with a layer of HfO₂, less this stack's.", "check_against_measurements": "This method missed its check: for six elements, differences between mean shifts were 0.32 V off, where 0.25 was allowed and predicting no change gives 0.44. That supports a large change's direction, and not its size. The other quantities are unchecked. No measured shift was compared for Po. Measured with Ti alone, in other stacks: about +0.25 V for 1 nm of its oxide (Maeng et al., Applied Physics Letters 96, 082905, 2010).", "limits": "There is no silicon channel, gate metal or fixed charge, and the layer was put at the interface by hand. The potentials have no explicit long-range electrostatics. PET-MAD's energies favour large dipoles more than r²SCAN's do, so it probably exaggerates differences between layers. The slab's free faces can set its gap. The melt's height is fixed by an assumed volume for each oxide, which the added thickness mostly repeats.", "note": "This is one small glass. Its step scatters from glass to glass by 0.6 to 1.2 V, depending on the layer, so only the mean of many is a prediction. A state's shares are as the DFT code divides it among the atoms, and another division would give other shares.", "zero_of_the_shifts": "The blank only adds HfO₂ to HfO₂, which should shift nothing, yet its vacuum step lies 0.26 ± 0.05 V from that of the stack with no layer, for an unknown cause. So the zero of these shifts is unsure by about that much, and those from the blank were mostly more negative than the measured ones.", "threshold_shift_of_all_cells_V": {"mean": -0.823, "standard_error": 0.069, "cells": 125, "mean_from_the_stack_with_no_layer": -0.55}, "r2SCAN": {"vacuum_step_hafnia_less_silica_eV": -1.121, "slab_gap_eV": 3.038, "highest_filled_state_shares": {"Si": 0.0, "O": 0.94, "Hf": 0.06, "Po": 0.0, "Ti": 0.0}, "lowest_empty_state_shares": {"Si": 0.0, "O": 0.22, "Hf": 0.04, "Po": 0.05, "Ti": 0.69}, "threshold_shift_V": -0.039, "largest_force_left_eV_per_angstrom": 0.116, "dopants": {"Po": {"effective_coordination_number": 3.97, "oxygen_bond_angstrom": 2.109, "share_of_its_oxygens_on_Si": 0.12, "share_of_its_oxygens_on_Hf": 0.75}, "Ti": {"effective_coordination_number": 4.37, "oxygen_bond_angstrom": 1.864, "share_of_its_oxygens_on_Si": 0.07, "share_of_its_oxygens_on_Hf": 0.67}}, "Si_O_Si_bridges": 45, "oxygens_on_one_Si": 6, "O_O_bonds": 0}, "structure_from_the_learned_potentials": {"cell_angstrom": [10.5, 10.5, 30.0], "elements": "Si Si O O Si O Si O Si Si O O O O O O Si O O Si O O Si O O O O O Si O O O O Si O O Si Si O O Si O Si Si O O Si Si O O O O O O Si O O O O O O O Si O O Si O Si Si O O Si O O O O O O Hf O Hf O O O Hf O O O O O O O Hf O O Hf O O O Hf O Hf Hf Hf Hf O Hf O Hf Hf O Hf O O O O O Hf O O Hf Hf O O Hf Hf O O O O O O O O O Hf Hf O O O Hf O Hf Hf O O O O O Po O Po O O O O Ti Po Ti O O O O Ti Po Ti O O", "tags": "010100001110000111011110010011111110011000011100010101100011100111101110222111122111211111221222111121221221211221212112212121111211122211211112111111111111111111111111", "positions_angstrom": [[4.026, 0.804, 6.387], [8.302, 2.732, 12.518], [7.85, 9.579, 5.541], [7.791, 6.779, 9.953], [6.425, 9.243, 6.299], [7.815, 1.216, 8.755], [9.622, 6.257, 6.216], [5.628, 2.714, 9.034], [4.862, 7.582, 11.193], [2.893, 2.443, 10.909], [0.927, 5.575, 11.917], [0.784, 2.546, 5.696], [5.471, 4.987, 5.747], [0.204, 5.222, 5.516], [9.85, 6.064, 7.835], [5.282, 7.591, 9.615], [6.764, 1.817, 9.85], [1.834, 10.063, 9.936], [6.724, 6.075, 7.808], [6.379, 6.439, 9.289], [10.156, 4.522, 9.916], [3.672, 3.795, 10.513], [10.054, 4.763, 11.525], [9.876, 7.841, 5.869], [8.093, 5.905, 5.707], [4.537, 9.117, 11.626], [2.8, 4.302, 5.635], [1.184, 4.244, 7.709], [7.833, 6.78, 11.568], [6.022, 0.54, 10.542], [1.552, 6.256, 9.488], [2.235, 2.007, 9.501], [8.624, 1.525, 13.513], [4.748, 4.032, 9.328], [5.746, 5.112, 9.96], [3.598, 0.368, 7.92], [8.024, 10.09, 8.664], [1.866, 6.625, 11.064], [6.237, 7.044, 11.997], [4.524, 2.376, 6.231], [1.084, 0.961, 5.999], [5.212, 10.276, 5.915], [9.383, 9.387, 6.111], [8.763, 9.427, 11.668], [7.18, 3.616, 13.281], [3.862, 1.288, 11.532], [1.238, 4.073, 6.097], [2.177, 0.593, 8.709], [4.113, 4.438, 7.888], [5.509, 0.339, 13.29], [6.049, 7.687, 5.9], [3.489, 6.699, 11.354], [2.629, 0.649, 5.518], [8.194, 9.542, 10.158], [6.691, 9.976, 14.073], [6.734, 9.429, 7.901], [9.28, 9.691, 7.716], [1.032, 0.646, 7.587], [7.639, 2.488, 11.032], [1.852, 2.672, 12.126], [1.33, 8.088, 11.486], [10.432, 10.447, 5.418], [4.257, 4.004, 6.33], [7.689, 9.801, 12.798], [8.635, 5.453, 11.979], [1.241, 9.691, 11.428], [10.197, 10.166, 11.626], [0.467, 5.274, 8.729], [5.02, 0.171, 11.746], [8.936, 7.864, 12.004], [1.998, 10.276, 12.759], [6.55, 6.152, 6.214], [5.402, 9.905, 23.77], [7.867, 8.486, 22.428], [2.852, 10.029, 23.884], [0.521, 1.734, 14.735], [6.514, 2.949, 19.796], [0.16, 1.397, 21.898], [2.478, 3.035, 18.131], [10.375, 10.056, 23.927], [9.703, 1.482, 23.574], [3.466, 8.649, 18.325], [0.124, 8.329, 21.88], [1.022, 8.636, 18.252], [9.47, 4.82, 23.441], [8.636, 7.236, 15.886], [2.832, 5.027, 17.27], [9.242, 6.769, 20.128], [0.608, 3.452, 17.373], [3.879, 10.191, 20.148], [2.963, 6.686, 23.811], [7.891, 4.634, 22.257], [5.044, 1.498, 19.817], [0.467, 3.145, 23.72], [8.336, 6.512, 23.901], [6.623, 10.09, 22.201], [1.223, 3.297, 20.008], [8.715, 3.195, 16.087], [6.45, 6.691, 20.331], [5.094, 8.246, 19.624], [5.431, 1.43, 21.965], [6.655, 7.318, 16.183], [4.106, 8.368, 23.322], [1.796, 3.141, 22.195], [10.242, 8.239, 16.552], [2.619, 8.395, 21.908], [1.508, 10.092, 22.277], [6.122, 1.137, 18.034], [4.158, 1.182, 23.574], [10.299, 5.24, 19.671], [0.121, 4.929, 21.767], [9.528, 8.161, 23.478], [0.276, 6.572, 23.783], [6.362, 8.499, 18.003], [2.697, 4.933, 21.967], [5.349, 4.928, 21.821], [5.684, 1.872, 24.582], [5.487, 4.937, 19.728], [1.218, 10.02, 20.277], [8.554, 3.092, 24.283], [6.832, 6.46, 22.384], [2.398, 6.882, 18.132], [7.942, 1.002, 22.853], [9.065, 3.685, 19.031], [4.226, 5.069, 23.476], [7.333, 3.05, 17.864], [1.437, 6.566, 19.987], [6.391, 10.192, 20.151], [3.625, 1.191, 18.245], [3.383, 3.146, 23.645], [5.28, 8.448, 21.687], [1.267, 1.178, 18.268], [4.387, 3.863, 14.256], [5.455, 6.898, 23.758], [2.636, 1.277, 22.053], [1.59, 6.596, 22.213], [9.148, 1.17, 15.388], [3.34, 2.74, 16.296], [5.915, 4.425, 24.262], [4.091, 0.117, 15.656], [7.626, 10.101, 18.514], [8.997, 8.695, 18.062], [10.163, 8.539, 19.78], [6.744, 2.939, 23.343], [6.126, 8.54, 14.658], [7.336, 0.173, 15.383], [3.28, 6.231, 14.254], [6.568, 4.875, 18.031], [4.477, 7.206, 16.446], [10.269, 4.655, 16.044], [10.064, 9.913, 15.659], [3.457, 8.09, 14.984], [1.749, 7.597, 16.082], [0.221, 6.087, 17.725], [6.441, 5.576, 15.299], [8.972, 10.156, 20.071], [3.141, 4.719, 15.352], [2.248, 1.567, 13.85], [6.134, 3.945, 14.695], [8.728, 1.212, 17.753], [3.999, 3.362, 19.524], [1.491, 4.282, 14.838], [6.096, 2.735, 16.129], [4.669, 1.427, 16.591], [10.16, 1.772, 19.434], [2.505, 10.137, 18.92], [9.794, 3.372, 12.288], [4.118, 6.431, 19.291]]}, "structure_after_r2SCAN": {"cell_angstrom": [10.5, 10.5, 30.0], "elements": "Si Si O O Si O Si O Si Si O O O O O O Si O O Si O O Si O O O O O Si O O O O Si O O Si Si O O Si O Si Si O O Si Si O O O O O O Si O O O O O O O Si O O Si O Si Si O O Si O O O O O O Hf O Hf O O O Hf O O O O O O O Hf O O Hf O O O Hf O Hf Hf Hf Hf O Hf O Hf Hf O Hf O O O O O Hf O O Hf Hf O O Hf Hf O O O O O O O O O Hf Hf O O O Hf O Hf Hf O O O O O Po O Po O O O O Ti Po Ti O O O O Ti Po Ti O O", "tags": "010100001110000111011110010011111110011000011100010101100011100111101110222111122111211111221222111121221221211221212112212121111211122211211112111111111111111111111111", "positions_angstrom": [[4.026, 0.804, 6.387], [8.111, 2.991, 12.397], [7.85, 9.579, 5.541], [7.771, 6.888, 9.924], [6.425, 9.243, 6.299], [7.815, 1.216, 8.755], [9.622, 6.257, 6.216], [5.628, 2.714, 9.034], [4.834, 7.672, 11.131], [2.84, 2.511, 10.813], [0.922, 5.65, 11.881], [0.784, 2.546, 5.696], [5.471, 4.987, 5.747], [0.204, 5.222, 5.516], [9.85, 6.064, 7.835], [5.263, 7.643, 9.558], [6.768, 1.844, 9.816], [1.799, 10.135, 9.972], [6.724, 6.075, 7.808], [6.366, 6.484, 9.272], [10.181, 4.504, 9.919], [3.669, 3.848, 10.488], [10.057, 4.83, 11.507], [9.876, 7.841, 5.869], [8.093, 5.905, 5.707], [4.498, 9.203, 11.59], [2.8, 4.302, 5.635], [1.184, 4.244, 7.709], [7.81, 6.895, 11.537], [6.016, 0.624, 10.582], [1.516, 6.312, 9.46], [2.274, 2.058, 9.383], [8.169, 1.829, 13.485], [4.768, 4.052, 9.318], [5.754, 5.149, 9.948], [3.598, 0.368, 7.92], [8.024, 10.09, 8.664], [1.84, 6.71, 11.027], [6.203, 7.137, 11.941], [4.524, 2.376, 6.231], [1.084, 0.961, 5.999], [5.212, 10.276, 5.915], [9.383, 9.387, 6.111], [8.689, 9.544, 11.719], [6.909, 3.968, 12.858], [3.774, 1.361, 11.505], [1.238, 4.073, 6.097], [2.177, 0.593, 8.709], [4.113, 4.438, 7.888], [5.431, 0.475, 13.259], [6.049, 7.687, 5.9], [3.463, 6.794, 11.254], [2.629, 0.649, 5.518], [8.144, 9.597, 10.191], [6.56, 10.101, 14.095], [6.734, 9.429, 7.901], [9.28, 9.691, 7.716], [1.032, 0.646, 7.587], [7.685, 2.608, 10.883], [1.67, 2.728, 11.9], [1.286, 8.162, 11.491], [10.432, 10.447, 5.418], [4.257, 4.004, 6.33], [7.656, 9.937, 12.888], [8.673, 5.6, 11.909], [1.177, 9.768, 11.453], [10.136, 10.259, 11.648], [0.467, 5.274, 8.729], [4.951, 0.27, 11.726], [8.857, 7.986, 12.069], [1.912, 10.381, 12.786], [6.55, 6.152, 6.214], [4.99, 10.451, 23.323], [7.456, 9.031, 21.981], [2.44, 10.574, 23.436], [0.293, 1.998, 14.568], [6.15, 3.542, 19.302], [-0.282, 1.945, 21.418], [2.107, 3.493, 17.752], [9.963, 10.602, 23.479], [9.292, 2.028, 23.126], [3.103, 9.137, 17.958], [-0.3, 8.862, 21.426], [0.643, 9.029, 17.804], [9.059, 5.365, 22.994], [8.294, 7.297, 15.69], [2.444, 5.399, 16.86], [8.852, 7.27, 19.632], [0.23, 3.778, 16.956], [3.48, 10.754, 19.794], [2.552, 7.232, 23.364], [7.48, 5.18, 21.81], [4.714, 2.024, 19.39], [0.055, 3.691, 23.273], [7.925, 7.057, 23.454], [6.212, 10.636, 21.753], [0.866, 3.806, 19.574], [8.359, 3.754, 15.688], [6.077, 7.184, 19.89], [4.734, 8.724, 19.215], [5.02, 1.975, 21.518], [6.326, 7.298, 16.123], [3.695, 8.914, 22.875], [1.385, 3.687, 21.747], [9.89, 8.504, 16.146], [2.208, 8.941, 21.46], [1.096, 10.637, 21.83], [5.808, 1.682, 17.62], [3.747, 1.728, 23.127], [9.919, 5.72, 19.249], [-0.281, 5.446, 21.33], [9.117, 8.706, 23.031], [-0.135, 7.117, 23.335], [6.017, 8.888, 17.649], [2.285, 5.479, 21.52], [4.948, 5.44, 21.369], [5.272, 2.418, 24.135], [5.12, 5.437, 19.317], [0.793, 10.538, 19.83], [8.142, 3.637, 23.835], [6.421, 7.006, 21.937], [2.077, 7.312, 17.699], [7.531, 1.547, 22.406], [8.678, 4.202, 18.59], [3.814, 5.615, 23.029], [7.037, 3.607, 17.385], [1.044, 7.076, 19.566], [6.031, 10.698, 19.67], [3.318, 1.673, 17.856], [2.971, 3.692, 23.198], [4.897, 8.965, 21.254], [0.939, 1.601, 17.868], [3.964, 4.042, 13.746], [5.043, 7.444, 23.311], [2.225, 1.823, 21.606], [1.178, 7.141, 21.766], [8.973, 1.461, 15.218], [3.008, 3.137, 15.905], [5.503, 4.97, 23.815], [3.702, 0.559, 15.315], [7.218, 10.557, 17.925], [8.646, 9.169, 17.572], [9.782, 9.034, 19.312], [6.332, 3.484, 22.896], [5.879, 8.713, 14.618], [7.118, 0.334, 15.453], [3.059, 6.578, 13.937], [6.232, 5.526, 17.497], [4.09, 7.481, 16.277], [9.981, 5.053, 15.637], [9.742, 10.13, 15.159], [3.28, 8.394, 14.712], [1.465, 7.987, 15.675], [-0.08, 6.458, 17.294], [5.863, 5.88, 14.812], [8.628, 10.738, 19.492], [2.832, 5.017, 14.928], [2.048, 1.794, 13.716], [5.713, 4.261, 14.163], [8.422, 1.737, 17.309], [3.641, 3.855, 19.131], [1.21, 4.584, 14.436], [5.747, 3.179, 15.689], [4.359, 1.872, 16.218], [9.81, 2.197, 19.008], [2.168, 10.634, 18.545], [9.669, 3.503, 12.346], [3.741, 6.895, 18.909]]}, "run_times": ["melt and quench of 2 cells with the learned potential PET-MAD, 64 runs (168 atoms): 2,137 to 4,847 s each on 4 vCPUs (AMD EPYC, Intel Xeon).", "r²SCAN relaxation, 127 runs (168 atoms): 443 to 2,405 s each on 16 vCPUs (AMD EPYC, Intel Xeon).", "HSE06 single point, 4 runs (168 atoms): 873 to 1,854 s each on 16 vCPUs (AMD EPYC, Intel Xeon)."]}